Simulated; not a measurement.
{"series": "Crystals of M(C10H16Si)(CO)3 (C10H16Si is Cc1ccc([Si](C)(C)C)cc1)", "what_changes": "the metal M, or the crystal's form", "about": "These values are gathered from the members' own records, and the series may have further members that aren't given here. A pair of members is compared in the methods that have both. The methods disagree on it if two put it in opposite orders, each by more than any stated margin, and it's otherwise too close to tell if one is within that margin. Signs are counted likewise. A percentage is null where the mean size is within the margin. Agreement between methods doesn't show that they're right.", "quantities": [{"quantity": "the static energy of sublimation, in kJ/mol", "methods_and_checks": ["Plane-wave PAW DFT in VASP 6.6.1, at 520 eV, without spin–orbit coupling. rev-vdW-DF2 relaxed the crystal, with its cell and in its starting symmetry unless a mode at Γ proved clearly unstable, and the free molecule. r²SCAN-D4, r²SCAN+rVV10 and, in all but the dearest crystals, PBE0-D4 are single points on those structures. The compound is taken to stay this crystal and to evaporate whole: melting, other crystal forms, the loss of a ligand and decomposition weren't calculated, so a value doesn't show that it can be sublimed. In a check against measurements, rev-vdW-DF2 met our marks for enthalpies and temperatures, but missed our mark for changes between like compounds. They're mostly halides, carbonyls, cyclopentadienyls and β-diketonates, with no amide or alkoxide. Some vibrations, single points and gases' shapes were redone after its first scores. On 69 measured crystals the enthalpy's mean error was 13% in rev-vdW-DF2, 13% in r²SCAN-D4, 19% in r²SCAN+rVV10 and 11% in PBE0-D4, with biases of +8%, +3%, +17% and +3%. Part of that is the measurements', as two of one compound differ by 13% on average, in the 39 that have several. In rev-vdW-DF2 the change between 92 like pairs was off by 14 kJ/mol (81% of its mean size), with the right sign in 40 of the 53 changes of 10 kJ/mol or more. On 29, the kelvins at which a measured pressure is reached were off by 8%, 12%, 8% and 12%, in that order of methods, and the pressures by a mean 1.0, 1.6, 1.0 and 1.7 powers of ten. For the 16 metal-organics, hypothetical packings included, log10 of the calculated pressure over the measured one averaged +1.2, +1.9, +0.1 and +2.4, and 9 M(acac)3's entropies of sublimation were 12 to 20% too high, which r²SCAN+rVV10's high enthalpies offset. Hypothetical packings were off by 24% in 25 enthalpies and 15% in 6 temperatures, in rev-vdW-DF2. The worst temperature, ZrBr4's, was off by -44%."], "members": [{"member": "Cr(C10H16Si)(CO)3 in P2_1/c, COD 2212960", "rev-vdW-DF2": 120.3, "r²SCAN-D4": 112.7, "r²SCAN+rVV10": 125.3, "PBE0-D4": 110.6}, {"member": "Mo(C10H16Si)(CO)3 in P2_1/c, hypothetical, packed as its analogue in COD 2212960", "rev-vdW-DF2": 122.9, "r²SCAN-D4": 115.1, "r²SCAN+rVV10": 129.6, "PBE0-D4": 112.9}, {"member": "W(C10H16Si)(CO)3 in P2_1/c, hypothetical, packed as its analogue in COD 2212960", "rev-vdW-DF2": 126.1, "r²SCAN-D4": 118.1, "r²SCAN+rVV10": 133.0, "PBE0-D4": 117.6}], "agreement": {"margin": 2.0, "all methods": {"on_each_member's_sign": {"agree": 3, "disagree": 0}, "on_each_pair's_order": {"agree": 3, "disagree": 0}}, "r²SCAN-D4 against rev-vdW-DF2": {"on_each_member's_sign": {"agree": 3, "disagree": 0}, "on_each_pair's_order": {"agree": 3, "disagree": 0}, "mean_difference": -7.8, "mean_absolute_difference_as_percent_of_the_mean_size": 6.3, "mean_absolute_difference_in_changes_between_members_as_percent_of_their_mean_size": 6.9}, "r²SCAN+rVV10 against rev-vdW-DF2": {"on_each_member's_sign": {"agree": 3, "disagree": 0}, "on_each_pair's_order": {"agree": 3, "disagree": 0}, "mean_difference": 6.2, "mean_absolute_difference_as_percent_of_the_mean_size": 5.0, "mean_absolute_difference_in_changes_between_members_as_percent_of_their_mean_size": 32.8}, "PBE0-D4 against rev-vdW-DF2": {"on_each_member's_sign": {"agree": 3, "disagree": 0}, "on_each_pair's_order": {"agree": 3, "disagree": 0}, "mean_difference": -9.4, "mean_absolute_difference_as_percent_of_the_mean_size": 7.6, "mean_absolute_difference_in_changes_between_members_as_percent_of_their_mean_size": 25.9}}}]}